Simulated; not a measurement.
{"property": "hyperfine couplings of a paramagnetic defect, as ESR and ENDOR would see them", "host": "silicon", "formula": "Si", "defect": "In on a site of Si next to an interstitial Si", "symbol": "In_Si–Si_i", "charge": 0, "spin_S": "1/2", "method": "Every coupling is calculated by DFT, and not measured, in the plane-wave PAW program VASP 6.6.1 (a patched build), with the tensors as in Szász, Hornos, Marsman and Gali (Phys. Rev. B 88, 075202). Each is under its method's name: the screened hybrid HSE06; DD-PBE0, an unscreened hybrid with a share of 1/ε∞ = 0.089 of exact exchange (with ε∞ from HSE06 in our DFT code); the meta-GGA r²SCAN; or the GGA PBEsol. With less exact exchange a trapped carrier tends to spread further. The cell has 216 sites, on r²SCAN's lattice from our DFT code, with the Γ point alone, a cutoff of 280 eV and the PAW files In and Si_GW. The starting structure and the spin came from an earlier search over sites, shapes and spins, in r²SCAN and HSE06 in our DFT code. HSE06 relaxed it at that spin, aiming at forces under 0.05 eV/Å. Each method was then made self-consistent at that one structure and spin, from HSE06's orbitals. To show the one k-point's error, which is probably smaller in the hybrids, PBEsol was also run on a 2×2×2 Monkhorst–Pack mesh. It leaves out the frozen core's polarisation at In and Si. No quadrupole coupling is given for In, as the field gradient there depends too much on the PAW file or on spin–orbit coupling. The calculation is scalar-relativistic, with no spin–orbit coupling, and so has no g shift and no orbital term. It has no vibrations either. Nuclear spins, moments and abundances are from EasySpin's table, after Stone (IAEA INDC(NDS)-0658 and 0650).", "lab_check": "For nuclei other than transition-metal guests' own, the method passed its check against 73 measured couplings of 45 centres: HSE06's median error in a coupling's size was 7%, with 65 within 30%. DD-PBE0's was 7%, r²SCAN's 10% and PBEsol's 19%. HSE06's median error in 16 measured quadrupole couplings' sizes was 8%, and 58 of 71 centres had the point group of their source's model. Signs weren't checked, and many of the measured values were read from abstracts or from others' tables. Another 8 measured centres have no finished calculation.", "known_error": "In tests in HSE06 on a few centres, the largest coupling of the atom with the most spin changed by up to 7% in a cell twice as large (5 centres, in SiC, AlN, Si₃N₄ and HfO₂), by up to 3% with a higher cutoff and finer grids (9 centres), and by under 1% when relaxed further (10). In the first two of those tests, weaker couplings changed by up to 11% and 6%. All of those were at the Γ point. For five more centres in smaller cells of InGaZnO₄, In₂O₃ and ZnO, three of them at a mean-value point, the higher cutoff and finer grids changed none by over 4%. In narrower gaps the spin reaches further, and the errors are larger: for Se⁺ in Si, in PBEsol, 512 sites on a mesh changed the nearest Si's coupling by about 20%, and a weaker one by over a factor of two. Each PAW file was tested on a few small radicals or free ions, against all-electron X2C in PySCF in the same functional, with the coupling's operator by our own code. Each isotope below has VASP's error in a for the worst test with s-like spin, and for the worst with pure p or d spin, whose a comes from polarisation alone, where there was such a test. Those errors are percentages of the all-electron HSE06 value, and a positive one lies on the side away from zero. With p or d spin, much of r²SCAN's and PBEsol's difference from HSE06 in a is this error in the core's treatment, so b and the atoms' spins compare the functionals more fairly. The field gradients weren't tested in that way. Quadrupole couplings of B, Zn, Ga, Ge and In may be somewhat off. Searching 61 defects again, with three times the random moves, found a lower state at 7 of their 183 stable charges (4%).", "definitions": "Couplings are for H = S·A·I, with the state's whole spin S, and include the sign of the isotope's magnetic moment. The isotropic part a is the contact term. The axial part b is half of the dipolar principal value of largest size, so an axial tensor has a + 2b along its axis and a − b across it. At g = 2, 28.0 MHz splits a line by 1 mT. Vzz is the electric field gradient's principal value of largest size, and η is |Vxx − Vyy|/|Vzz|. In the methods other than HSE06, b and Vzz are from the principal values whose axes lie nearest to HSE06's. An atom's spin is the net spin, in electrons, of all the space that is nearer to it than to any other atom, so a vacancy's is shared among its neighbours. The parts by angular momentum are those within its PAW sphere, which misses much of a diffuse orbital and can take in some of a neighbour's. Places are in Å from the defect's middle. They and the axes are in the Cartesian frame of the primitive cell below. A small v is a vacancy.", "notes": ["In HSE06 18% of the net spin lies on the half of the cell's atoms that are furthest from the defect and from its main spins, so its couplings probably depend on the cell's size."], "structure_in_HSE06": {"in_words": "One In lies 0.51 Å from a 4-fold site of Si, with 5 Si at 2.44 to 2.79 Å. One Si lies between the sites, with 9 Si at 2.46 to 3.12 Å and 1 In at 2.52 Å. Those two atoms are 2.52 Å apart.", "atoms_as_element_x_y_z_spin": ["In -0.61 -0.61 0.91 0.03", "Si 0.61 0.61 -0.91 0.17", "Si -2.10 -2.10 2.15 0.00", "Si 1.04 -1.81 -0.99 0.03", "Si -1.81 1.04 -0.99 0.03", "Si 2.45 -0.44 -2.34 0.03", "Si -0.44 2.45 -2.34 0.03", "Si 1.07 1.07 1.95 0.03", "Si 0.95 0.95 -3.60 0.03", "Si 2.34 2.34 0.46 0.01", "Si 3.71 0.95 -0.89 0.01", "Si 0.95 3.71 -0.89 0.01"]}, "spin_on_all_atoms_by_element": {"HSE06": {"In": 0.03, "Si": 0.97}, "DD-PBE0": {"In": 0.03, "Si": 0.97}, "r²SCAN": {"In": 0.03, "Si": 0.97}, "PBEsol": {"In": 0.03, "Si": 0.97}, "PBEsol on the mesh": {"In": 0.03, "Si": 0.97}}, "isotopes": {"²⁹Si": {"I": "1/2", "γ/2π_MHz/T": -8.465, "natural_abundance_percent": 4.6832, "tests_on_radicals": {"with s-like spin": {"all_electron_a_in_HSE06_MHz": -416, "VASP's_error_percent": {"HSE06": 1, "r²SCAN": -5, "PBEsol": 2}}, "with pure p spin": {"all_electron_a_in_HSE06_MHz": -145, "VASP's_error_percent": {"HSE06": 3, "r²SCAN": -15, "PBEsol": 8}}, "VASP's_error_in_b_in_HSE06_percent": -1}}, "¹¹⁵In": {"I": "9/2", "γ/2π_MHz/T": 9.386, "Q_barn": 0.77, "natural_abundance_percent": 95.71, "tests_on_radicals": {"with s-like spin": {"all_electron_a_in_HSE06_MHz": 3007, "VASP's_error_percent": {"HSE06": -1, "r²SCAN": 1, "PBEsol": 4}}, "with pure p spin": {"all_electron_a_in_HSE06_MHz": -489, "VASP's_error_percent": {"HSE06": 8, "r²SCAN": 53, "PBEsol": 2}}, "VASP's_error_in_b_in_HSE06_percent": 2}}}, "about_the_shells": "No symmetry was imposed on the runs. The approximate point group has those of the crystal's operations that keep the nearby atoms within 0.07 Å (0.2 Å in a flexible network, if its bonds match), and the main spins and their couplings within 15%, in HSE06 or on a mesh if one was run. Spins and tensors are averaged over it, since the supercell and its k-point often have less symmetry than the defect. Where they split like nuclei by more than that, the group found is too low. A shell is the nuclei of one element that lie about as far from the defect's middle and whose principal values match within about 5% of the largest, by symmetry or by chance. Its values are their mean, and its place, neighbours and axis are those of one of them. Only the defect's own atoms, those with the most spin and the most strongly coupled are given, and none that lies nearly as close to the defect's image in the next cell. The values are for one frozen structure, whose spin can be gathered on fewer atoms than ESR finds. A real centre that hops or tunnels between like distortions shows their average, and one on another of the host's sites may differ.", "approximate_point_group": "Cs", "shells": [{"nucleus": "²⁹Si", "count": 1, "role": "the defect's own and the one with the most spin in HSE06", "place_Å": "0.61 0.61 -0.91", "neighbours": "6 Si at 2.46 to 2.80 Å and 1 In at 2.52 Å", "spin_on_each_atom": {"HSE06": 0.167, "DD-PBE0": 0.137, "r²SCAN": 0.156, "PBEsol": 0.1, "PBEsol on the mesh": 0.112}, "spin_in_its_sphere_in_HSE06": {"s": 0.004, "p": 0.059, "d": 0.004}, "isotropic_a_MHz": {"HSE06": -28.5, "r²SCAN": -36.9, "PBEsol": -18.0, "PBEsol on the mesh": -24.0}, "axial_b_MHz": {"HSE06": -19.8, "DD-PBE0": -15.9, "r²SCAN": -19.0, "PBEsol": -11.2, "PBEsol on the mesh": -13.1}, "principal_values_in_HSE06_MHz": [-68.1, -8.72, -8.68], "axis_of_b_in_HSE06": "0.40 0.40 0.83"}, {"nucleus": "¹¹⁵In", "count": 1, "role": "the defect's own", "place_Å": "-0.61 -0.61 0.91", "from_the_nearest_atom_with_the_most_spin_Å": 2.52, "neighbours": "5 Si at 2.44 to 2.79 Å", "spin_on_each_atom": {"HSE06": 0.034, "DD-PBE0": 0.03, "r²SCAN": 0.03, "PBEsol": 0.026, "PBEsol on the mesh": 0.027}, "spin_in_its_sphere_in_HSE06": {"s": 0.002, "p": 0.028, "d": 0.004}, "isotropic_a_MHz": {"PBEsol": 34.9, "PBEsol on the mesh": 25.4}, "axial_b_MHz": {"HSE06": 17.4, "DD-PBE0": 15.1, "r²SCAN": 15.0, "PBEsol": 13.0, "PBEsol on the mesh": 12.9}, "principal_values_in_HSE06_MHz": [66.4, 15.1, 13.4], "axis_of_b_in_HSE06": "0.23 0.23 0.94"}, {"nucleus": "²⁹Si", "count": 1, "place_Å": "2.34 2.34 0.45", "from_the_nearest_atom_with_the_most_spin_Å": 2.8, "neighbours": "4 Si at 2.35 to 2.37 Å", "spin_on_each_atom": {"HSE06": 0.011, "DD-PBE0": 0.01, "r²SCAN": 0.01, "PBEsol": 0.01, "PBEsol on the mesh": 0.011}, "spin_in_its_sphere_in_HSE06": {"s": 0.009, "p": -0.001, "d": 0.001}, "isotropic_a_MHz": {"HSE06": -87.5, "DD-PBE0": -84.0, "r²SCAN": -87.1, "PBEsol": -78.9, "PBEsol on the mesh": -71.8}, "axial_b_MHz": {"HSE06": 0.26, "DD-PBE0": 0.11, "r²SCAN": 0.36, "PBEsol": -0.01, "PBEsol on the mesh": 0.1}, "principal_values_in_HSE06_MHz": [-87.9, -87.7, -87.0]}, {"nucleus": "²⁹Si", "count": 1, "place_Å": "2.32 2.32 -4.97", "from_the_nearest_atom_with_the_most_spin_Å": 4.72, "neighbours": "4 Si at 2.36 to 2.37 Å", "spin_on_each_atom": {"HSE06": 0.026, "DD-PBE0": 0.023, "r²SCAN": 0.025, "PBEsol": 0.019, "PBEsol on the mesh": 0.02}, "spin_in_its_sphere_in_HSE06": {"s": 0.009, "p": 0.007}, "isotropic_a_MHz": {"HSE06": -83.3, "DD-PBE0": -78.3, "r²SCAN": -81.7, "PBEsol": -71.7, "PBEsol on the mesh": -60.2}, "axial_b_MHz": {"HSE06": -1.94, "DD-PBE0": -1.57, "r²SCAN": -1.74, "PBEsol": -1.13, "PBEsol on the mesh": -1.35}, "principal_values_in_HSE06_MHz": [-87.2, -81.5, -81.2], "axis_of_b_in_HSE06": "0.59 0.59 -0.56"}, {"nucleus": "²⁹Si", "count": 2, "place_Å": "-3.12 2.33 0.50", "from_the_nearest_atom_with_the_most_spin_Å": 4.35, "neighbours": "4 Si at 2.36 to 2.37 Å", "spin_on_each_atom": {"HSE06": 0.017, "DD-PBE0": 0.015, "r²SCAN": 0.017, "PBEsol": 0.013, "PBEsol on the mesh": 0.013}, "spin_in_its_sphere_in_HSE06": {"s": 0.006, "p": 0.004}, "isotropic_a_MHz": {"HSE06": -59.2, "DD-PBE0": -56.8, "r²SCAN": -58.4, "PBEsol": -53.4, "PBEsol on the mesh": -44.2}, "axial_b_MHz": {"HSE06": -1.02, "DD-PBE0": -0.85, "r²SCAN": -0.94, "PBEsol": -0.61, "PBEsol on the mesh": -0.77}, "principal_values_in_HSE06_MHz": [-61.2, -58.2, -58.1], "axis_of_b_in_HSE06": "0.63 -0.50 -0.60"}, {"nucleus": "²⁹Si", "count": 1, "place_Å": "1.07 1.07 1.95", "from_the_nearest_atom_with_the_most_spin_Å": 2.94, "neighbours": "3 Si at 2.34 to 2.35 Å and 1 In at 2.59 Å", "spin_on_each_atom": {"HSE06": 0.035, "DD-PBE0": 0.032, "r²SCAN": 0.032, "PBEsol": 0.029, "PBEsol on the mesh": 0.028}, "spin_in_its_sphere_in_HSE06": {"s": 0.004, "p": 0.007, "d": 0.002}, "isotropic_a_MHz": {"HSE06": -35.2, "PBEsol": -19.8, "PBEsol on the mesh": -28.4}, "axial_b_MHz": {"HSE06": -2.96, "DD-PBE0": -2.81, "r²SCAN": -2.8, "PBEsol": -2.52, "PBEsol on the mesh": -2.18}, "principal_values_in_HSE06_MHz": [-41.1, -32.5, -32.0], "axis_of_b_in_HSE06": "0.65 0.65 0.40"}, {"nucleus": "²⁹Si", "count": 2, "place_Å": "2.45 -0.44 -2.34", "from_the_nearest_atom_with_the_most_spin_Å": 2.56, "neighbours": "5 Si at 2.33 to 2.56 Å", "spin_on_each_atom": {"HSE06": 0.029, "DD-PBE0": 0.026, "r²SCAN": 0.027, "PBEsol": 0.023, "PBEsol on the mesh": 0.025}, "spin_in_its_sphere_in_HSE06": {"s": 0.004, "p": 0.004, "d": 0.003}, "isotropic_a_MHz": {"HSE06": -33.5, "DD-PBE0": -29.5, "r²SCAN": -33.2, "PBEsol": -25.3, "PBEsol on the mesh": -24.4}, "axial_b_MHz": {"HSE06": -1.33, "DD-PBE0": -1.19, "r²SCAN": -1.13, "PBEsol": -1.06, "PBEsol on the mesh": -1.18}, "principal_values_in_HSE06_MHz": [-36.1, -32.5, -31.8], "axis_of_b_in_HSE06": "0.89 -0.11 0.45"}, {"nucleus": "²⁹Si", "count": 1, "caution": "Some of these results are doubtful; see the notes after them.", "place_Å": "0.95 0.95 -3.60", "from_the_nearest_atom_with_the_most_spin_Å": 2.73, "neighbours": "4 Si at 2.35 to 2.40 Å", "spin_on_each_atom": {"HSE06": 0.032, "DD-PBE0": 0.03, "r²SCAN": 0.029, "PBEsol": 0.026, "PBEsol on the mesh": 0.026}, "spin_in_its_sphere_in_HSE06": {"p": -0.002, "d": 0.006}, "isotropic_a_MHz": {"HSE06": -4.46, "DD-PBE0": -4.24, "r²SCAN": -3.56, "PBEsol": -3.89, "PBEsol on the mesh": -7.98}, "axial_b_MHz": {"HSE06": 0.7, "DD-PBE0": 0.45, "r²SCAN": 0.72, "PBEsol": 0.29, "PBEsol on the mesh": 0.2}, "principal_values_in_HSE06_MHz": [-5.67, -4.65, -3.06], "axis_of_b_in_HSE06": "-0.20 -0.20 0.96", "notes_on_the_results": {"caution": ["Between the one k-point and the mesh, PBEsol differs by over a third in this shell's largest hyperfine coupling, so every method is rough there."]}}], "agreement_between_methods": {"about": "Each is against HSE06. The overlap is 1 − Σ|s − s′|/Σ(|s| + |s′|) over all atoms, and is 1 where their spins are the same. The counts and the mean are over the shells above that have a principal value of 5 MHz or more in HSE06, and the mean is of the changes' sizes, in the principal value whose axis lies nearest to that of HSE06's largest.", "DD-PBE0": {"overlap_of_the_atoms'_spins": 0.94, "shells_with_the_same_sign_of_a": "8 of 8", "same_strongest_shell": true, "mean_change_in_the_largest_principal_value_percent": 10}, "r²SCAN": {"overlap_of_the_atoms'_spins": 0.97, "shells_with_the_same_sign_of_a": "8 of 8", "same_strongest_shell": true, "mean_change_in_the_largest_principal_value_percent": 5}, "PBEsol": {"overlap_of_the_atoms'_spins": 0.87, "shells_with_the_same_sign_of_a": "8 of 8", "same_strongest_shell": true, "mean_change_in_the_largest_principal_value_percent": 20}}, "host_crystal": {"space_group": "Fd-3m", "primitive_cell_Å": ["0.0000 2.7221 -2.7221", "-2.7221 -2.7221 0.0000", "0.0000 2.7221 2.7221"], "supercell_matrix": [[-3, -6, -3], [-3, 0, 3], [-3, 0, -3]], "nearest_image_Å": 16.3}, "run_times": ["a rough start in PBEsol or PBEsol+U, an HSE06 relaxation, and the couplings in HSE06 and then in the three other methods, and in PBEsol on a mesh, in VASP (217 atoms): 5,198 s on 32 vCPUs (AMD EPYC)."]}